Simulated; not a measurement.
{"formula": "AgMn3(CO3)4", "space_group": "R32", "property": "plasma frequency and Fermi velocity", "method": {"name": "r²SCAN+U (U = 1.7 eV on Mn)", "program": "The DFT code and BoltzTraP2 26.3.1", "known_error": "In our tests on 28 metals, its plasma frequencies missed the measured ones by 13% in the median and were mostly too high, most of all in the magnets Fe and FeSn, at 1.7 and 2.6 times the measured."}, "notes": ["BoltzTraP2 interpolated the bands from 314 irreducible k-points. The sums over the Fermi surface are at 300 K, without spin–orbit coupling. The plasma frequency is Drude's, unscreened. All electrons are taken to have one mean free path λ, which isn't calculated. Correlations that make electrons heavier are left out.", "These figures depend on the U, and this method can leave a real Mott insulator metallic.", "These are the figures of the magnetic order that is given, and can change much with that order.", "The remaining notes are on the crystal's structure and ground state.", "r²SCAN+U can choose the wrong magnetic order, or give one to a crystal that really has none."], "caution": "The crystal's structure or ground state is in some doubt; see the notes after the results.", "values": {"plasma_frequency_eV": 0.97, "rms_fermi_velocity_1e5_m_per_s": 1.17, "resistivity_times_mean_free_path_1e-16_ohm_m2": 65.3, "lowest_plasma_frequency_eV": 0.86, "highest_plasma_frequency_eV": 1.02, "resistivity_times_mean_free_path_along_best_axis_1e-16_ohm_m2": 62.0, "resistivity_times_mean_free_path_along_worst_axis_1e-16_ohm_m2": 73.1, "spin_polarisation_of_current_percent": 100}, "structure": {"cell": {"a": 9.689, "c": 7.974}, "sites": [["Ag", "3a", 0, 0, 0], ["Mn", "9d", 0.5355, 0, 0], ["C", "3b", 0, 0, 0.5], ["C", "9e", 0.4629, 0, 0.5], ["O", "9e", 0.5969, 0, 0.5], ["O", "9e", 0.8676, 0, 0.5], ["O", "18f", 0.0008, 0.2019, 0.8085]], "relaxed_in": "r²SCAN+U (U = 1.7 eV on Mn)", "starting_structure": "a calculated one from the Alexandria database"}, "ground_state": {"method": "r²SCAN+U", "program": "dft", "energy_above_hull_meV_per_atom": 14, "magnetic_order": "ferromagnetic"}, "notes_on_the_results": {"notes": ["The plasma frequency is 1.02 eV in the ab plane and 0.86 along c, with a root mean square of 0.97.", "The resistivity times λ is 62.0 × 10⁻¹⁶ Ω m² in the ab plane and 73.1 along c, with a harmonic mean of 65.3.", "The mean plasma frequency is 0.97 eV for the majority spin and 0.00 eV for the minority spin, which add in squares. In these sums the two spins have 0.28 and 0.00 states per eV and atom. With one relaxation time, the current's spin polarisation is 100%, in favour of the majority spin.", "The remaining notes are on the crystal's structure and ground state.", "The ground state's Fermi level lies about 0.3 eV below a gap of about 3.3 eV, with 1 hole between them for every 20 atoms. A functional without exact exchange, or a high symmetry, can spread out a carrier that the real crystal traps.", "The crystal comes out as a metal with its U, which suits insulators: a U favours moments, and an order of charges or orbitals that would open a gap can be missed."]}, "run_times": {"this_property": ["r²SCAN+U single point with band energies, 5 runs (20 atoms, 8×8×8 k-mesh, spin-polarised): from 33 s (bands at 52 k-points) to 96 s (bands at 320 k-points) on 16 vCPUs (AMD EPYC), summing to 5.8 min.", "BoltzTraP2, band interpolation and Boltzmann transport, 3 runs (20 atoms, 5 bands): from 3 s (314 irreducible k-points) to 5 s (146 irreducible k-points) on 4 vCPUs (Intel Xeon), summing to 12 s.", "Together these used 94 vCPU-minutes."]}}